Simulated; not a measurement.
{"formula": "Na2PaNp2Se6", "space_group": "C2/m", "property": "band gap", "method": {"name": "HSE06, without phonons or spin–orbit coupling", "program": "dft", "known_error": "We have no test on such magnets, and in our tests on four magnetic dioxides of actinides HSE06 missed the measured gap by 0.3 eV on average."}, "notes": ["Whether the gap is direct is judged in the zone of the magnetic cell, which is twice as large as the crystal's primitive cell and folds its bands.", "Spin–orbit coupling, which is left out, splits a partly filled f shell, and may change this gap markedly.", "The remaining notes are on the crystal's structure and ground state.", "Few compounds of Pa have been made, so a missing competing phase is likelier than usual.", "A partly filled 5f shell has several states in r²SCAN, and a calculation can end in one that is up to 0.1 eV per atom above the lowest, with another gap and another ranking of the magnetic orders.", "The ground state's moments on protactinium and neptunium are the spins alone, without the orbital moments that spin–orbit coupling brings. The real moments on protactinium and neptunium, and their order, may be quite different, or they may vanish.", "r²SCAN puts the filled 5f levels of protactinium and neptunium too high and the empty ones too low, so the real gap may be much wider than r²SCAN's.", "r²SCAN+rVV10 can choose the wrong magnetic order, or give one to a crystal that really has none."], "caution": "The crystal's structure or ground state is in some doubt; see the notes after the results.", "structure": {"cell": {"a": 7.348, "b": 12.65, "c": 7.212, "beta": 109.8}, "sites": [["Na", "4g", 0, 0.1688, 0], ["Pa", "2c", 0, 0, 0.5], ["Np", "4h", 0, 0.3347, 0.5], ["Se", "4i", 0.2449, 0, 0.2649], ["Se", "8j", 0.2403, 0.1643, 0.7338]], "relaxed_in": "r²SCAN+rVV10", "starting_structure": "a calculated one from the Alexandria database"}, "values": {"band_gap_eV": 2.05, "gap_type": "direct", "least_direct_gap_eV": 2.05, "band_gap_with_spin_orbit_eV": null}, "ground_state": {"method": "r²SCAN+rVV10", "program": "dft", "energy_above_hull_meV_per_atom": null, "band_gap_eV": null, "band_gap_with_spin_orbit_eV": 0.58, "magnetic_order": "antiferromagnetic", "kind_of_order_is_decided_in_this_method": false}, "notes_on_the_results": {"notes": ["HSE06 with spin–orbit coupling isn't set up here for magnets. The change that the coupling makes in r²SCAN+rVV10 would leave a gap of 1.88 eV, but what it does to this partly filled shell there needn't hold in HSE06.", "The remaining notes are on the crystal's structure and ground state.", "The magnetic order is undecided, since the lowest states are too close to rank with confidence.", "A run with spin–orbit coupling can settle in several states, so it was started both afresh and from the saved density of a run without the coupling. The start from the density gives the values with the coupling, since it ended 22 meV per Pa or Np atom below the fresh start, which had a gap of 0.61 eV. These starts can't rule out a still lower state. Each run that read the density was on the DFT code, and its time includes a repeat of the run that saved it."]}, "run_times": {"this_property": ["HSE06 single point with band energies, 2 runs (22 atoms, 12 k-points, bands at 4 k-points, spin-polarised): 53 to 72 min each on 32 vCPUs (Intel Xeon).", "PBEsol+U single point, 2 runs (22 atoms, 4 k-points, spin-polarised): 77 s to 10 min each on 4 vCPUs (Intel Xeon).", "PBEsol+U search for the lowest filling of the orbitals (22 atoms, 4 k-points, spin-polarised, light settings): 4.3 min on 4 vCPUs (Intel Xeon).", "Together these used 68 vCPU-hours."]}}